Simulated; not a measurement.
{"material": "monolayer MoSe₂ on Td-WTe₂", "family": "contacts to monolayer semiconductors", "design": {"channel": "MoSe2", "contact": "Td-WTe2", "face": null}, "system": "monolayer MoSe₂ on Td-WTe₂", "channel": "MoSe₂", "contact": "Td-WTe₂", "contact_structure": "Td, of 1T′ sheets", "contact_face": "(001)", "method": "One unstrained sheet on a slab of the contact, relaxed in r²SCAN+rVV10 by our DFT code, with 0.1 eV of Gaussian smearing, from a structure that the learned potential PET-MAD had chosen and relaxed. The free sheet's HSE06 band edges, with spin–orbit shifts from r²SCAN in VASP, are placed by the electrostatic potential at the sheet's innermost atoms. The values are the cells' weighted mean.", "check_against_measurements": {"summary": "Against published spectra of 18 monolayers on clean conductors (such as those of Bruix et al.), hole barriers were 0.20 eV off (root mean square, and 0.64 at worst), and the change from one channel to another 0.13 eV off, while three monolayer transistors' electron barriers (Xing et al. and Liu et al.) were 0.16 to 0.63 eV under the calculated ones. The change from one contact to another is much less sure: in those spectra it was 0.23 eV off, no better than predicting no change (0.20), and in devices, mostly of thicker flakes that were calculated as one sheet, it was 0.34 eV off against 0.42, a gain that rests on one laboratory's series, with only 5 of 14 large calculated changes measured at half their size or more. One more measured contact gave no result, as its relaxation didn't settle. A later comparison, with one spectrum each of MoSSe, WSSe, PtTe₂, phosphorene, arsenene and PbI₂ (such as that of Sakano et al.), was worse: their hole barriers were 0.38 eV off (0.73 for phosphorene), and a change of channel 0.41 eV, against 0.73 for predicting none. Beyond those, only the dichalcogenides of Mo and W, PtSe₂, InSe and GaSe were compared. The other properties, the metallic compounds and most of the other contacts weren't.", "properties": {"electron barrier": {"bar": "missed, with an error of 0.23 eV in a change of contact in spectra, against 0.20 for predicting no change, though it met the bar in devices and, over all the spectra, for a change of channel", "least_change_taken_as_resolved": "0.45 eV"}, "hole barrier": {"bar": "missed, with an error of 0.23 eV in a change of contact in spectra, against 0.20 for predicting no change, though it met the bar in devices and, over all the spectra, for a change of channel", "least_change_taken_as_resolved": "0.45 eV"}}, "failed": {"a barrier's change between two contacts, against spectra": "an error in a change of 0.23 eV, against a bar of 0.40 and 0.20 for predicting no change, though it beat that against devices"}}, "limits": "This is an ideal, clean and static contact to an undoped sheet, unlike a metal that is evaporated straight onto one. The free sheet's edges are moved rigidly, which leaves out the contact's screening of the gap and the mixing of their states. Barriers read from transistors can be far lower. Only pure Fe, Co and Ni have spin, and no charge density wave is looked for. The sheet can shift one thin slab's work function by up to about 0.3 eV.", "definitions": "The electron barrier is the sheet's conduction edge less the Fermi level, and the hole barrier the Fermi level less its valence edge. The spacing is between the two facing planes of atoms. The work of separation parts the two without letting either relax.", "free_sheet": {"structure": "2H", "lattice_A": [3.304, 3.304], "ionisation_energy_eV": 5.622, "electron_affinity_eV": 3.817}, "values": {"electron_barrier_eV": 0.855, "hole_barrier_eV": 0.95, "work_function_of_slab_underside_eV": 4.595, "vacuum_level_change_on_adding_sheet_eV": 0.084, "rigid_work_of_separation_J_per_m2": 0.274, "spacing_between_outer_planes_A": 3.494}, "cells": [{"contact_thickness": "2 layers", "contact_strains": [0.014, -0.0298], "area_A2": 151.23, "weight": 0.586, "values": {"electron_barrier_eV": 0.751, "hole_barrier_eV": 1.054, "work_function_of_slab_underside_eV": 4.48, "vacuum_level_change_on_adding_sheet_eV": 0.094, "rigid_work_of_separation_J_per_m2": 0.277, "spacing_between_outer_planes_A": 3.488}, "largest_force_eV_per_A": 0.032, "structure_from_learned_potential": {"cell_A": [[-3.304, 11.444, 0.0], [-13.215, 0.0, 0.0], [0.0, 0.0, 32.688]], "symbols": ["Mo", "Se", "Se", "Mo", "Se", "Se", "Mo", "Se", "Se", "Mo", "Se", "Se", "Mo", "Se", "Se", "Mo", "Se", "Se", "Mo", "Se", "Se", "Mo", "Se", "Se", "Mo", "Se", "Se", "Mo", "Se", "Se", "Mo", "Se", "Se", "Mo", "Se", "Se", "Mo", "Se", "Se", "Mo", "Se", "Se", "Mo", "Se", "Se", "Mo", "Se", "Se", "Te", "Te", "Te", "Te", "Te", "Te", "Te", "Te", "Te", "Te", "Te", "Te", "Te", "Te", "W", "W", "W", "W", "W", "W", "W", "W", "W", "W", "W", "W", "W", "W", "Te", "Te", "Te", "Te", "Te", "Te", "Te", "Te", "Te", "Te", "Te", "Te", "Te", "Te", "Te", "Te", "Te", "Te", "Te", "Te", "Te", "Te", "Te", "Te", "Te", "Te", "Te", "Te", "W", "W", "W", "W", "W", "W", "W", "W", "W", "W", "W", "W", "W", "W", "Te", "Te", "Te", "Te", "Te", "Te", "Te", "Te", "Te", "Te", "Te", "Te", "Te", "Te"], "positions_A": [[-20.839, 7.772, 24.017], [-20.84, 9.674, 25.679], [-20.847, 9.681, 22.367], [-22.498, 10.626, 24.032], [-22.496, 12.536, 25.688], [-22.5, 12.532, 22.389], [-24.149, 13.494, 24.033], [-24.143, 15.406, 25.68], [-24.138, 15.396, 22.369], [-25.792, 16.36, 24.021], [-25.796, 18.266, 25.673], [-25.792, 18.267, 22.363], [-17.538, 7.771, 24.011], [-17.54, 9.676, 25.671], [-17.541, 9.686, 22.364], [-19.194, 10.633, 24.02], [-19.187, 12.537, 25.681], [-19.194, 12.539, 22.366], [-20.841, 13.486, 24.032], [-20.838, 15.402, 25.677], [-20.839, 15.384, 22.374], [-22.49, 16.353, 24.02], [-22.49, 18.262, 25.671], [-22.49, 18.258, 22.359], [-14.238, 7.774, 24.011], [-14.242, 9.676, 25.675], [-14.239, 9.688, 22.361], [-15.89, 10.636, 24.019], [-15.89, 12.543, 25.676], [-15.884, 12.551, 22.374], [-17.542, 13.497, 24.019], [-17.536, 15.404, 25.672], [-17.534, 15.4, 22.358], [-19.187, 16.352, 24.016], [-19.19, 18.262, 25.667], [-19.189, 18.256, 22.358], [-10.934, 7.772, 24.018], [-10.94, 9.674, 25.68], [-10.94, 9.684, 22.376], [-12.592, 10.636, 24.026], [-12.589, 12.541, 25.685], [-12.583, 12.547, 22.375], [-14.234, 13.501, 24.026], [-14.235, 15.41, 25.675], [-14.223, 15.408, 22.369], [-15.887, 16.358, 24.013], [-15.891, 18.264, 25.669], [-15.888, 18.267, 22.36], [-9.91, 9.7, 18.77], [-3.793, 8.059, 18.778], [-10.873, 6.423, 18.779], [-4.744, 4.801, 18.767], [-11.825, 3.149, 18.777], [-5.67, 1.535, 18.759], [0.457, -0.123, 18.777], [-6.402, 10.522, 18.193], [-13.479, 8.881, 18.19], [-7.351, 7.247, 18.192], [-1.215, 5.614, 18.192], [-8.299, 3.976, 18.18], [-2.16, 2.35, 18.187], [-9.234, 0.707, 18.178], [-8.816, 11.15, 16.774], [-2.685, 9.508, 16.783], [-9.764, 7.87, 16.782], [-3.63, 6.244, 16.778], [-10.713, 4.602, 16.784], [-4.571, 2.981, 16.769], [-11.654, 1.333, 16.783], [-11.483, 10.088, 16.587], [-5.354, 8.456, 16.591], [-12.433, 6.818, 16.591], [-6.302, 5.188, 16.582], [-13.379, 3.55, 16.588], [-7.239, 1.918, 16.579], [-1.105, 0.281, 16.591], [-7.768, 9.081, 15.198], [-14.846, 7.448, 15.198], [-8.718, 5.811, 15.196], [-2.575, 4.184, 15.19], [-9.66, 2.543, 15.196], [-3.517, 0.912, 15.192], [-13.903, 10.716, 15.199], [-7.078, 0.092, 14.59], [-4.246, 9.904, 14.598], [-11.325, 8.265, 14.596], [-5.192, 6.639, 14.593], [-12.27, 4.998, 14.596], [-6.137, 3.368, 14.585], [-13.213, 1.728, 14.596], [-8.019, 10.94, 11.185], [-15.098, 9.305, 11.185], [-8.963, 7.67, 11.185], [-2.827, 6.035, 11.185], [-9.907, 4.4, 11.185], [-3.771, 2.766, 11.185], [-10.851, 1.131, 11.185], [-11.524, 10.113, 10.585], [-5.388, 8.478, 10.585], [-12.468, 6.844, 10.585], [-6.332, 5.209, 10.585], [-13.412, 3.574, 10.585], [-7.276, 1.939, 10.585], [-1.141, 0.304, 10.585], [-9.094, 9.466, 9.184], [-2.959, 7.831, 9.184], [-10.038, 6.196, 9.184], [-3.902, 4.561, 9.184], [-10.982, 2.926, 9.184], [-4.846, 1.291, 9.184], [-15.229, 11.101, 9.184], [-6.442, 10.52, 8.998], [-13.522, 8.885, 8.998], [-7.386, 7.25, 8.998], [-14.466, 5.615, 8.998], [-8.33, 3.98, 8.998], [-2.195, 2.346, 8.998], [-9.274, 0.711, 8.998], [-6.845, 0.063, 7.59], [-4.013, 9.873, 7.59], [-11.092, 8.238, 7.59], [-4.957, 6.603, 7.59], [-12.036, 4.968, 7.59], [-5.901, 3.333, 7.59], [-12.98, 1.698, 7.59], [-7.513, 9.044, 7.0], [-14.592, 7.41, 7.0], [-8.457, 5.775, 7.0], [-2.321, 4.14, 7.0], [-9.4, 2.505, 7.0], [-3.265, 0.87, 7.0], [-13.648, 10.679, 7.0]]}, "structure_after_dft": {"cell_A": [[-3.304, 11.444, 0.0], [-13.215, 0.0, 0.0], [0.0, 0.0, 32.688]], "symbols": ["Mo", "Se", "Se", "Mo", "Se", "Se", "Mo", "Se", "Se", "Mo", "Se", "Se", "Mo", "Se", "Se", "Mo", "Se", "Se", "Mo", "Se", "Se", "Mo", "Se", "Se", "Mo", "Se", "Se", "Mo", "Se", "Se", "Mo", "Se", "Se", "Mo", "Se", "Se", "Mo", "Se", "Se", "Mo", "Se", "Se", "Mo", "Se", "Se", "Mo", "Se", "Se", "Te", "Te", "Te", "Te", "Te", "Te", "Te", "Te", "Te", "Te", "Te", "Te", "Te", "Te", "W", "W", "W", "W", "W", "W", "W", "W", "W", "W", "W", "W", "W", "W", "Te", "Te", "Te", "Te", "Te", "Te", "Te", "Te", "Te", "Te", "Te", "Te", "Te", "Te", "Te", "Te", "Te", "Te", "Te", "Te", "Te", "Te", "Te", "Te", "Te", "Te", "Te", "Te", "W", "W", "W", "W", "W", "W", "W", "W", "W", "W", "W", "W", "W", "W", "Te", "Te", "Te", "Te", "Te", "Te", "Te", "Te", "Te", "Te", "Te", "Te", "Te", "Te"], "positions_A": [[-20.835, 7.774, 23.838], [-20.834, 9.673, 25.505], [-20.849, 9.681, 22.18], [-22.497, 10.621, 23.863], [-22.494, 12.534, 25.521], [-22.5, 12.525, 22.226], [-24.147, 13.496, 23.863], [-24.135, 15.411, 25.508], [-24.136, 15.396, 22.187], [-25.784, 16.363, 23.848], [-25.79, 18.27, 25.5], [-25.789, 18.267, 22.182], [-17.534, 7.773, 23.825], [-17.537, 9.678, 25.488], [-17.542, 9.693, 22.176], [-19.193, 10.635, 23.839], [-19.181, 12.535, 25.506], [-19.196, 12.54, 22.178], [-20.837, 13.483, 23.86], [-20.833, 15.404, 25.503], [-20.833, 15.378, 22.199], [-22.485, 16.354, 23.84], [-22.482, 18.266, 25.489], [-22.491, 18.259, 22.169], [-14.238, 7.779, 23.833], [-14.247, 9.68, 25.499], [-14.236, 9.693, 22.175], [-15.888, 10.641, 23.836], [-15.888, 12.547, 25.499], [-15.879, 12.561, 22.194], [-17.541, 13.499, 23.84], [-17.534, 15.405, 25.495], [-17.535, 15.401, 22.17], [-19.183, 16.354, 23.838], [-19.191, 18.266, 25.487], [-19.184, 18.257, 22.17], [-10.934, 7.768, 23.845], [-10.943, 9.671, 25.512], [-10.946, 9.682, 22.21], [-12.593, 10.64, 23.855], [-12.588, 12.546, 25.516], [-12.579, 12.549, 22.194], [-14.228, 13.506, 23.852], [-14.232, 15.416, 25.501], [-14.215, 15.414, 22.193], [-15.886, 16.359, 23.835], [-15.894, 18.264, 25.494], [-15.891, 18.268, 22.177], [-9.995, 9.727, 18.692], [-3.889, 8.082, 18.71], [-10.959, 6.447, 18.706], [-4.839, 4.829, 18.69], [-11.918, 3.175, 18.707], [-5.762, 1.564, 18.679], [0.367, -0.101, 18.707], [-6.54, 10.55, 18.116], [-13.613, 8.903, 18.121], [-7.488, 7.272, 18.119], [-1.35, 5.64, 18.12], [-8.431, 4.002, 18.106], [-2.296, 2.378, 18.116], [-9.366, 0.733, 18.109], [-8.932, 11.187, 16.701], [-2.805, 9.535, 16.72], [-9.881, 7.906, 16.713], [-3.745, 6.283, 16.71], [-10.83, 4.634, 16.717], [-4.687, 3.021, 16.697], [-11.77, 1.368, 16.718], [-11.605, 10.11, 16.534], [-5.477, 8.474, 16.539], [-12.551, 6.841, 16.539], [-6.42, 5.215, 16.523], [-13.496, 3.573, 16.535], [-7.36, 1.94, 16.52], [-1.222, 0.307, 16.539], [-7.868, 9.111, 15.145], [-14.944, 7.479, 15.147], [-8.82, 5.843, 15.144], [-2.672, 4.216, 15.14], [-9.763, 2.572, 15.144], [-3.614, 0.944, 15.141], [-14.005, 10.743, 15.153], [-7.233, 0.125, 14.533], [-4.398, 9.939, 14.549], [-11.479, 8.3, 14.542], [-5.341, 6.674, 14.535], [-12.422, 5.033, 14.543], [-6.289, 3.404, 14.528], [-13.363, 1.762, 14.543], [-8.019, 10.94, 11.449], [-15.098, 9.305, 11.449], [-8.963, 7.67, 11.449], [-2.827, 6.035, 11.449], [-9.907, 4.4, 11.449], [-3.771, 2.766, 11.449], [-10.851, 1.131, 11.449], [-11.524, 10.113, 10.833], [-5.388, 8.478, 10.833], [-12.468, 6.844, 10.833], [-6.332, 5.209, 10.833], [-13.412, 3.574, 10.833], [-7.276, 1.939, 10.833], [-1.141, 0.304, 10.833], [-9.094, 9.466, 9.456], [-2.959, 7.831, 9.456], [-10.038, 6.196, 9.456], [-3.902, 4.561, 9.456], [-10.982, 2.926, 9.456], [-4.846, 1.291, 9.456], [-15.229, 11.101, 9.456], [-6.442, 10.52, 9.263], [-13.522, 8.885, 9.263], [-7.386, 7.25, 9.263], [-14.466, 5.615, 9.263], [-8.33, 3.98, 9.263], [-2.195, 2.346, 9.263], [-9.274, 0.711, 9.263], [-6.845, 0.063, 7.877], [-4.013, 9.873, 7.877], [-11.092, 8.238, 7.877], [-4.957, 6.603, 7.877], [-12.036, 4.968, 7.877], [-5.901, 3.333, 7.877], [-12.98, 1.698, 7.877], [-7.513, 9.044, 7.274], [-14.592, 7.41, 7.274], [-8.457, 5.775, 7.274], [-2.321, 4.14, 7.274], [-9.4, 2.505, 7.274], [-3.265, 0.87, 7.274], [-13.648, 10.679, 7.274]]}}, {"contact_thickness": "2 layers", "contact_strains": [0.029, -0.0066], "area_A2": 179.59, "weight": 0.414, "values": {"electron_barrier_eV": 1.003, "hole_barrier_eV": 0.802, "work_function_of_slab_underside_eV": 4.757, "vacuum_level_change_on_adding_sheet_eV": 0.069, "rigid_work_of_separation_J_per_m2": 0.27, "spacing_between_outer_planes_A": 3.503}, "largest_force_eV_per_A": 0.024, "structure_from_learned_potential": {"cell_A": [[-1.652, -14.305, 0.0], [11.563, -8.583, 0.0], [0.0, 0.0, 32.275]], "symbols": ["Mo", "Se", "Se", "Mo", "Se", "Se", "Mo", "Se", "Se", "Mo", "Se", "Se", "Mo", "Se", "Se", "Mo", "Se", "Se", "Mo", "Se", "Se", "Mo", "Se", "Se", "Mo", "Se", "Se", "Mo", "Se", "Se", "Mo", "Se", "Se", "Mo", "Se", "Se", "Mo", "Se", "Se", "Mo", "Se", "Se", "Mo", "Se", "Se", "Mo", "Se", "Se", "Mo", "Se", "Se", "Mo", "Se", "Se", "Mo", "Se", "Se", "Te", "Te", "Te", "Te", "Te", "Te", "Te", "Te", "Te", "Te", "Te", "Te", "Te", "Te", "Te", "Te", "W", "W", "W", "W", "W", "W", "W", "W", "W", "W", "W", "W", "W", "W", "W", "W", "Te", "Te", "Te", "Te", "Te", "Te", "Te", "Te", "Te", "Te", "Te", "Te", "Te", "Te", "Te", "Te", "Te", "Te", "Te", "Te", "Te", "Te", "Te", "Te", "Te", "Te", "Te", "Te", "Te", "Te", "Te", "Te", "W", "W", "W", "W", "W", "W", "W", "W", "W", "W", "W", "W", "W", "W", "W", "W", "Te", "Te", "Te", "Te", "Te", "Te", "Te", "Te", "Te", "Te", "Te", "Te", "Te", "Te", "Te", "Te"], "positions_A": [[8.189, -34.189, 23.595], [8.19, -32.286, 25.258], [8.186, -32.27, 21.953], [6.534, -31.327, 23.61], [6.538, -29.426, 25.275], [6.539, -29.419, 21.959], [4.892, -28.465, 23.621], [4.88, -26.555, 25.271], [4.888, -26.564, 21.956], [13.14, -37.05, 23.612], [13.138, -35.14, 25.26], [13.147, -35.151, 21.948], [11.489, -34.192, 23.595], [11.493, -32.286, 25.253], [11.488, -32.279, 21.944], [9.841, -31.325, 23.606], [9.844, -29.424, 25.268], [9.845, -29.409, 21.963], [8.186, -28.469, 23.619], [8.183, -26.559, 25.273], [8.181, -26.562, 21.97], [6.53, -25.604, 23.614], [6.533, -23.691, 25.258], [6.536, -23.7, 21.948], [4.882, -22.743, 23.597], [4.887, -20.839, 25.254], [4.885, -20.832, 21.943], [14.794, -34.193, 23.605], [14.794, -32.281, 25.254], [14.794, -32.289, 21.948], [13.143, -31.328, 23.598], [13.148, -29.426, 25.26], [13.144, -29.416, 21.949], [11.495, -28.464, 23.612], [11.492, -26.561, 25.272], [11.492, -26.559, 21.957], [9.838, -25.612, 23.617], [9.838, -23.696, 25.26], [9.84, -23.716, 21.959], [8.187, -22.745, 23.601], [8.19, -20.837, 25.252], [8.193, -20.839, 21.941], [6.537, -19.884, 23.598], [6.539, -17.985, 25.265], [6.534, -17.973, 21.951], [4.886, -17.028, 23.619], [4.883, -15.116, 25.271], [4.896, -15.118, 21.98], [14.796, -28.467, 23.604], [14.792, -26.564, 25.267], [14.791, -26.549, 21.964], [13.139, -25.603, 23.613], [13.139, -23.696, 25.266], [13.15, -23.7, 21.95], [11.492, -22.747, 23.602], [11.49, -20.837, 25.252], [11.49, -20.842, 21.939], [-0.11, 0.035, 18.329], [-0.605, -3.539, 18.448], [5.686, -4.268, 18.333], [-0.948, -7.134, 18.338], [5.166, -7.819, 18.448], [-1.439, -10.705, 18.443], [4.841, -11.412, 18.343], [4.315, -14.972, 18.436], [1.455, -12.804, 17.843], [2.717, -2.15, 17.739], [7.266, -17.092, 17.739], [2.286, -5.65, 17.854], [8.47, -6.442, 17.852], [1.893, -9.304, 17.725], [8.092, -9.947, 17.734], [7.644, -13.593, 17.855], [-0.995, -12.457, 16.422], [0.194, -1.926, 16.443], [4.756, -16.735, 16.44], [-0.168, -5.308, 16.436], [6.009, -6.213, 16.428], [-0.636, -9.081, 16.443], [5.58, -9.586, 16.448], [5.178, -13.362, 16.434], [9.834, -8.264, 16.204], [9.344, -12.04, 16.256], [4.03, -4.185, 16.211], [9.006, -15.419, 16.208], [3.587, -7.55, 16.249], [8.515, -19.188, 16.25], [3.202, -11.344, 16.208], [2.753, -14.71, 16.239], [0.25, -14.507, 14.934], [1.553, -3.802, 14.858], [6.035, -18.811, 14.941], [1.082, -7.352, 14.947], [7.335, -8.076, 14.854], [0.727, -10.951, 14.85], [6.86, -11.661, 14.947], [6.51, -15.222, 14.854], [8.964, -20.931, 14.213], [10.121, -10.234, 14.331], [3.106, -16.65, 14.325], [9.799, -13.781, 14.22], [4.424, -5.954, 14.216], [9.298, -17.381, 14.328], [3.933, -9.492, 14.332], [3.6, -13.11, 14.213], [0.465, -12.738, 11.134], [1.704, -2.009, 11.134], [6.246, -17.029, 11.134], [1.291, -5.585, 11.134], [7.485, -6.3, 11.134], [0.878, -9.161, 11.134], [7.072, -9.877, 11.134], [6.659, -13.453, 11.134], [10.411, -8.45, 10.508], [9.998, -12.026, 10.508], [4.63, -4.159, 10.508], [9.585, -15.603, 10.508], [4.216, -7.735, 10.508], [9.172, -19.179, 10.508], [3.804, -11.311, 10.508], [3.391, -14.888, 10.508], [-0.35, -14.456, 9.175], [0.888, -3.727, 9.175], [5.431, -18.747, 9.175], [0.476, -7.303, 9.175], [6.67, -8.018, 9.175], [0.062, -10.879, 9.175], [6.257, -11.594, 9.175], [5.844, -15.171, 9.175], [2.057, -12.922, 8.955], [1.644, -16.498, 8.955], [7.838, -17.213, 8.955], [2.882, -5.769, 8.955], [7.425, -20.789, 8.955], [2.47, -9.345, 8.955], [8.664, -10.06, 8.955], [8.251, -13.637, 8.955], [9.878, -21.073, 7.606], [11.117, -10.344, 7.606], [4.096, -16.781, 7.606], [10.704, -13.92, 7.606], [5.335, -6.052, 7.606], [10.291, -17.496, 7.606], [4.922, -9.628, 7.606], [4.509, -13.205, 7.606], [1.246, -14.64, 7.0], [2.485, -3.911, 7.0], [7.027, -18.932, 7.0], [2.072, -7.487, 7.0], [8.266, -8.202, 7.0], [1.659, -11.064, 7.0], [7.853, -11.779, 7.0], [7.44, -15.355, 7.0]]}, "structure_after_dft": {"cell_A": [[-1.652, -14.305, 0.0], [11.563, -8.583, 0.0], [0.0, 0.0, 32.275]], "symbols": ["Mo", "Se", "Se", "Mo", "Se", "Se", "Mo", "Se", "Se", "Mo", "Se", "Se", "Mo", "Se", "Se", "Mo", "Se", "Se", "Mo", "Se", "Se", "Mo", "Se", "Se", "Mo", "Se", "Se", "Mo", "Se", "Se", "Mo", "Se", "Se", "Mo", "Se", "Se", "Mo", "Se", "Se", "Mo", "Se", "Se", "Mo", "Se", "Se", "Mo", "Se", "Se", "Mo", "Se", "Se", "Mo", "Se", "Se", "Mo", "Se", "Se", "Te", "Te", "Te", "Te", "Te", "Te", "Te", "Te", "Te", "Te", "Te", "Te", "Te", "Te", "Te", "Te", "W", "W", "W", "W", "W", "W", "W", "W", "W", "W", "W", "W", "W", "W", "W", "W", "Te", "Te", "Te", "Te", "Te", "Te", "Te", "Te", "Te", "Te", "Te", "Te", "Te", "Te", "Te", "Te", "Te", "Te", "Te", "Te", "Te", "Te", "Te", "Te", "Te", "Te", "Te", "Te", "Te", "Te", "Te", "Te", "W", "W", "W", "W", "W", "W", "W", "W", "W", "W", "W", "W", "W", "W", "W", "W", "Te", "Te", "Te", "Te", "Te", "Te", "Te", "Te", "Te", "Te", "Te", "Te", "Te", "Te", "Te", "Te"], "positions_A": [[8.192, -34.188, 23.498], [8.193, -32.286, 25.164], [8.186, -32.265, 21.857], [6.534, -31.326, 23.518], [6.542, -29.427, 25.187], [6.537, -29.418, 21.86], [4.896, -28.464, 23.534], [4.882, -26.551, 25.18], [4.892, -26.568, 21.857], [13.144, -37.051, 23.524], [13.141, -35.136, 25.168], [13.144, -35.155, 21.85], [11.492, -34.189, 23.501], [11.497, -32.284, 25.162], [11.488, -32.28, 21.842], [9.846, -31.325, 23.513], [9.849, -29.424, 25.179], [9.854, -29.404, 21.874], [8.188, -28.47, 23.528], [8.181, -26.56, 25.185], [8.18, -26.565, 21.878], [6.532, -25.6, 23.521], [6.535, -23.687, 25.166], [6.54, -23.701, 21.844], [4.888, -22.743, 23.5], [4.891, -20.839, 25.16], [4.889, -20.829, 21.843], [14.796, -34.195, 23.508], [14.798, -32.281, 25.157], [14.796, -32.291, 21.848], [13.144, -31.329, 23.501], [13.155, -29.43, 25.17], [13.145, -29.415, 21.848], [11.504, -28.463, 23.526], [11.494, -26.561, 25.19], [11.497, -26.558, 21.863], [9.84, -25.618, 23.531], [9.839, -23.696, 25.172], [9.846, -23.723, 21.874], [8.19, -22.745, 23.506], [8.196, -20.836, 25.158], [8.193, -20.839, 21.837], [6.543, -19.883, 23.504], [6.544, -17.987, 25.177], [6.533, -17.971, 21.852], [4.889, -17.027, 23.533], [4.887, -15.114, 25.188], [4.9, -15.119, 21.894], [14.798, -28.467, 23.511], [14.794, -26.565, 25.182], [14.787, -26.543, 21.881], [13.139, -25.598, 23.531], [13.141, -23.69, 25.182], [13.149, -23.701, 21.855], [11.496, -22.746, 23.513], [11.492, -20.832, 25.159], [11.495, -20.845, 21.839], [-0.159, 0.039, 18.346], [-0.556, -3.549, 18.358], [5.637, -4.282, 18.35], [-1.004, -7.139, 18.36], [5.212, -7.84, 18.361], [-1.395, -10.72, 18.357], [4.797, -11.418, 18.366], [4.364, -14.997, 18.342], [1.452, -12.85, 17.751], [2.695, -2.117, 17.756], [7.233, -17.139, 17.758], [2.278, -5.698, 17.764], [8.471, -6.413, 17.753], [1.866, -9.271, 17.758], [8.065, -9.987, 17.757], [7.648, -13.562, 17.761], [-1.019, -12.558, 16.398], [0.219, -1.828, 16.411], [4.759, -16.86, 16.407], [-0.198, -5.414, 16.419], [6.0, -6.13, 16.403], [-0.612, -8.991, 16.415], [5.587, -9.7, 16.418], [5.172, -13.269, 16.413], [9.793, -8.374, 16.178], [9.383, -11.95, 16.191], [4.008, -4.088, 16.189], [8.963, -15.53, 16.185], [3.597, -7.659, 16.19], [8.552, -19.105, 16.186], [3.186, -11.232, 16.191], [2.77, -14.813, 16.173], [0.295, -14.527, 14.86], [1.533, -3.801, 14.876], [6.079, -18.82, 14.865], [1.12, -7.375, 14.875], [7.316, -8.093, 14.866], [0.714, -10.946, 14.867], [6.907, -11.663, 14.874], [6.487, -15.24, 14.872], [8.928, -20.956, 14.228], [10.174, -10.234, 14.234], [3.15, -16.676, 14.232], [9.76, -13.807, 14.24], [4.383, -5.941, 14.234], [9.348, -17.385, 14.235], [3.982, -9.514, 14.239], [3.568, -13.086, 14.234], [0.465, -12.738, 11.282], [1.704, -2.009, 11.282], [6.246, -17.029, 11.282], [1.291, -5.585, 11.282], [7.485, -6.3, 11.282], [0.878, -9.161, 11.282], [7.072, -9.877, 11.282], [6.659, -13.453, 11.282], [10.411, -8.45, 10.649], [9.998, -12.026, 10.649], [4.63, -4.159, 10.649], [9.585, -15.603, 10.649], [4.216, -7.735, 10.649], [9.172, -19.179, 10.649], [3.804, -11.311, 10.649], [3.391, -14.888, 10.649], [-0.35, -14.456, 9.333], [0.888, -3.727, 9.333], [5.431, -18.747, 9.333], [0.476, -7.303, 9.333], [6.67, -8.018, 9.333], [0.062, -10.879, 9.333], [6.257, -11.594, 9.333], [5.844, -15.171, 9.333], [2.057, -12.922, 9.105], [1.644, -16.498, 9.105], [7.838, -17.213, 9.105], [2.882, -5.769, 9.105], [7.425, -20.789, 9.105], [2.47, -9.345, 9.105], [8.664, -10.06, 9.105], [8.251, -13.637, 9.105], [9.878, -21.073, 7.766], [11.117, -10.344, 7.766], [4.096, -16.781, 7.766], [10.704, -13.92, 7.766], [5.335, -6.052, 7.766], [10.291, -17.496, 7.766], [4.922, -9.628, 7.766], [4.509, -13.205, 7.766], [1.246, -14.64, 7.16], [2.485, -3.911, 7.16], [7.027, -18.932, 7.16], [2.072, -7.487, 7.16], [8.266, -8.202, 7.16], [1.659, -11.064, 7.16], [7.853, -11.779, 7.16], [7.44, -15.355, 7.16]]}}], "run_times": ["starting structure from the learned potential PET-MAD, 2 runs (132 to 153 atoms): 70 to 72 s each on 16 vCPUs (AMD EPYC).", "r²SCAN+rVV10 relaxation in our DFT code, 2 runs (132 to 153 atoms): 2,614 to 3,012 s each on 60 vCPUs (AMD EPYC).", "r²SCAN+rVV10 single point in our DFT code, 2 runs (132 to 153 atoms): 212 to 246 s each on 60 vCPUs (AMD EPYC).", "r²SCAN+rVV10 single points on the whole and its two parts in our DFT code, 2 runs (132 to 153 atoms): 260 to 327 s each on 60 vCPUs (AMD EPYC)."]}